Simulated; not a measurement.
{"conductor": "Ru (hcp)", "boundary": "(10-13)[1-210] symmetric tilt boundary", "disorientation_deg": 62, "guest": "Si", "series": ["The resistance that guests add to the (10-13)[1-210] symmetric tilt boundary of Ru (hcp)", "The resistance that Si adds to conductors' grain boundaries"], "method": "Landauer transmission at zero bias between two semi-infinite perfect crystals, from plane-wave PAW DFT in our DFT code, in r²SCAN, PBEsol and LAK (the meta-GGA of Lebeda, Aschebrock and Kümmel), all on one structure. The junction's potential comes from a slab of 78 atoms, with about 15 Å or more of each crystal, k-points that span 38 Å or more, a Gaussian smearing of 0.1 eV and no search for lower electronic states. Each crystal's potential comes from a bulk run of its own. The plane waves fade out smoothly around 450 eV in r²SCAN, 360 eV in PBEsol and 570 eV in LAK. The conductance per area, G, is averaged over the electrons' energies at 300 K, with the atoms at rest, and is summed over 941 inequivalent k-points in r²SCAN, which the program refined. With G₁ and G₂ the perfect crystals' ballistic conductances, the specific resistance is 1/G − (1/G₁ + 1/G₂)/2, a formula that takes the arriving electrons' directions to be randomised. 1 fΩ m² is 10⁻¹⁵ Ω m². Those sizes and methods are of the cell with 4.5 guests per nm². The clean boundary has the same cutoffs, in its own repeat.", "structure_found_by": "The clean boundary is flat, ordered and at 0 K. 1,768 trials on interatomic potentials, ranked by the learned potential PET-MAD, proposed its forms. r²SCAN relaxed the best in a periodic bicrystal, whose boundaries are about 13 Å apart, and this is the lowest that ended soundly, or the simplest that ties with it. It was then set between two perfect crystals at r²SCAN's lattice, which were held at the offset of that bicrystal's grains, and r²SCAN relaxed the 18 Å between them again, in a slab with about 7 Å or more of each. At 1.5 guests per nm², a learned potential proposed the guest's sites, r²SCAN relaxed 8 of them, and the lowest sound one was taken. Each denser cell starts from that site in a smaller repeat, with no new search, so it needn't be the lowest form at its coverage, and whether it would form wasn't calculated. Every cell was relaxed as a bicrystal with guests at one of its two boundaries, whose grains could part and slide, and then between perfect crystals as the clean one was. The guests are an ordered array, and not a random one. The dilute guest had no moment over 0.1 μB, so no cell has spin.", "tests": "On 15 ordered grain boundaries in 11 conductors, 25 Å of each crystal in the slab changed the resistance by at most 0.5%. Relaxing a region about 10 Å thicker around each of those boundaries changed its resistance by at most 2%. As a second code, SIESTA with TBtrans repeated 200 of our smaller ordered boundaries in PBEsol, on the same structures and by the same formula. Of those, 95 had a guest, and 183 were drawn at random. It gave no result on 2 more. Our DFT code's whole resistance differed from SIESTA's by a median 1.3%, and by at most 20%. In seven null tests, in which the guest was the host's own atom in a shaken supercell, the resistance came within 1.5% of the clean boundary's, and our margin for a real change is twice that. Without the refined run, what the guests add in the main method moved by a median 0.2% of the clean boundary's resistance, and by at most 3%, in 51 cells of 19 cases. A null test at copper's coherent twin was then 3.6% off, so without that run the margin is 7% at a boundary that reflects under a tenth.", "lab_check": "We found no usable measurement of what a known amount of an impurity adds to a boundary's resistance. On elemental metals' clean boundaries this method missed its lab check, as in earlier studies, since real polycrystals resisted up to several times as much.", "the_dilute_site": {"about": "In r²SCAN, PBEsol and RPBE, on r²SCAN's structures, scaled to each method's lattice, at a fixed length and at 0 K. A negative energy favours the boundary over the guest's lowest site in the bulk. In 20 tests, twice the area moved such an energy by about 0.04 eV on average (3 to 6% of the mean size), and by 0.2 eV at most. The lab check above isn't of these energies.", "sort": "in place of Ru", "distance_from_the_boundary's_plane_A": 1.27, "segregation_energy_eV": {"r²SCAN": -0.7, "PBEsol": -0.72, "RPBE": -0.66}}, "by_coverage": [{"guests_per_nm2": 1.5, "guests'_spacing_along_their_rows_and_between_those_A": [8.1, 8.2], "doubts": ["Some of these results are doubtful; see the notes after them."], "results": {"r²SCAN": {"specific_resistance_fOhm_m2": 0.405, "conductance_per_fOhm_m2": 1.029, "perfect_crystal's_ballistic_conductance_per_fOhm_m2": 1.76, "percent_of_channels_reflected": 41.6, "program's_estimate_of_the_k_sum's_error_in_the_conductance_percent": 0.9}, "PBEsol": {"specific_resistance_fOhm_m2": 0.406, "conductance_per_fOhm_m2": 1.024, "perfect_crystal's_ballistic_conductance_per_fOhm_m2": 1.75, "percent_of_channels_reflected": 41.6, "program's_estimate_of_the_k_sum's_error_in_the_conductance_percent": 0.8}, "LAK": {"specific_resistance_fOhm_m2": 0.406, "conductance_per_fOhm_m2": 1.031, "perfect_crystal's_ballistic_conductance_per_fOhm_m2": 1.77, "percent_of_channels_reflected": 41.8, "program's_estimate_of_the_k_sum's_error_in_the_conductance_percent": 0.8}}, "clean_boundary's_specific_resistance_fOhm_m2": {"r²SCAN": 0.319, "PBEsol": 0.32, "LAK": 0.319}, "added_resistance_fOhm_m2": {"r²SCAN": 0.086, "PBEsol": 0.086, "LAK": 0.087}, "added_as_percent_of_the_clean": {"r²SCAN": 27, "PBEsol": 27, "LAK": 27}, "agreement": "All 3 methods with a value have it raise the resistance, by 27%.", "in_r²SCAN": {"guest's_neighbours_within_1.25_times_its_shortest_bonds_A": {"Ru": [2.45, 2.54, 2.59, 2.59, 2.64, 2.64, 2.73, 2.75, 2.75, 2.77, 2.77]}, "widening_over_the_clean_boundary_A": -0.02, "grains'_slide_from_the_start_A": 0.02, "largest_change_in_a_distance_under_3.5_A_from_the_start_A": 0.01, "guest's_Bader_charge_e": 0.38}, "notes_on_the_results": {"doubts": ["In r²SCAN and PBEsol and LAK this cell or the clean one lacks the second, refined self-consistent run, so their difference is less sure.", "In the transmission's longer slab r²SCAN leaves a force of 0.16 eV/Å on a relaxed atom."]}}, {"guests_per_nm2": 2.25, "guests'_spacing_along_their_rows_and_between_those_A": [5.4, 8.2], "doubts": ["Some of these results are doubtful; see the notes after them."], "results": {"r²SCAN": {"specific_resistance_fOhm_m2": 0.467, "conductance_per_fOhm_m2": 0.9649, "perfect_crystal's_ballistic_conductance_per_fOhm_m2": 1.76, "percent_of_channels_reflected": 45.1, "program's_estimate_of_the_k_sum's_error_in_the_conductance_percent": 1.0}, "PBEsol": {"specific_resistance_fOhm_m2": 0.467, "conductance_per_fOhm_m2": 0.9618, "perfect_crystal's_ballistic_conductance_per_fOhm_m2": 1.75, "percent_of_channels_reflected": 45.0, "program's_estimate_of_the_k_sum's_error_in_the_conductance_percent": 1.0}, "LAK": {"specific_resistance_fOhm_m2": 0.47, "conductance_per_fOhm_m2": 0.9639, "perfect_crystal's_ballistic_conductance_per_fOhm_m2": 1.76, "percent_of_channels_reflected": 45.3, "program's_estimate_of_the_k_sum's_error_in_the_conductance_percent": 0.9}}, "clean_boundary's_specific_resistance_fOhm_m2": {"r²SCAN": 0.319, "PBEsol": 0.32, "LAK": 0.319}, "added_resistance_fOhm_m2": {"r²SCAN": 0.149, "PBEsol": 0.147, "LAK": 0.152}, "added_as_percent_of_the_clean": {"r²SCAN": 47, "PBEsol": 46, "LAK": 48}, "agreement": "All 3 methods with a value have it raise the resistance, by 46% to 48%.", "in_r²SCAN": {"guest's_neighbours_within_1.25_times_its_shortest_bonds_A": {"Ru": [2.43, 2.52, 2.53, 2.57, 2.62, 2.69, 2.7, 2.7, 2.74, 2.79, 2.9]}, "widening_over_the_clean_boundary_A": -0.04, "grains'_slide_from_the_start_A": 0.09, "largest_change_in_a_distance_under_3.5_A_from_the_start_A": 0.19, "guest's_Bader_charge_e": 0.46}, "notes_on_the_results": {"doubts": ["In r²SCAN and PBEsol and LAK this cell or the clean one lacks the second, refined self-consistent run, so their difference is less sure.", "In the transmission's longer slab r²SCAN leaves a force of 0.16 eV/Å on a relaxed atom."]}}, {"guests_per_nm2": 4.5, "guests'_spacing_along_their_rows_and_between_those_A": [2.7, 8.2], "doubts": ["Some of these results are doubtful; see the notes after them."], "results": {"r²SCAN": {"specific_resistance_fOhm_m2": 0.658, "conductance_per_fOhm_m2": 0.8152, "perfect_crystal's_ballistic_conductance_per_fOhm_m2": 1.76, "percent_of_channels_reflected": 53.7, "program's_estimate_of_the_k_sum's_error_in_the_conductance_percent": 0.9}, "PBEsol": {"specific_resistance_fOhm_m2": 0.658, "conductance_per_fOhm_m2": 0.8137, "perfect_crystal's_ballistic_conductance_per_fOhm_m2": 1.75, "percent_of_channels_reflected": 53.5, "program's_estimate_of_the_k_sum's_error_in_the_conductance_percent": 0.8}, "LAK": {"specific_resistance_fOhm_m2": 0.662, "conductance_per_fOhm_m2": 0.8143, "perfect_crystal's_ballistic_conductance_per_fOhm_m2": 1.77, "percent_of_channels_reflected": 53.9, "program's_estimate_of_the_k_sum's_error_in_the_conductance_percent": 0.9}}, "clean_boundary's_specific_resistance_fOhm_m2": {"r²SCAN": 0.319, "PBEsol": 0.32, "LAK": 0.319}, "added_resistance_fOhm_m2": {"r²SCAN": 0.34, "PBEsol": 0.338, "LAK": 0.344}, "added_as_percent_of_the_clean": {"r²SCAN": 107, "PBEsol": 105, "LAK": 108}, "agreement": "All 3 methods with a value have it raise the resistance, by 105% to 108%.", "in_r²SCAN": {"guest's_neighbours_within_1.25_times_its_shortest_bonds_A": {"Ru": [2.43, 2.53, 2.55, 2.55, 2.63, 2.63, 2.73, 2.73, 2.76], "Si": [2.7, 2.7]}, "widening_over_the_clean_boundary_A": -0.08, "grains'_slide_from_the_start_A": 0.1, "largest_change_in_a_distance_under_3.5_A_from_the_start_A": 0.07, "guest's_Bader_charge_e": 0.44}, "notes_on_the_results": {"doubts": ["In r²SCAN and PBEsol and LAK this cell or the clean one lacks the second, refined self-consistent run, so their difference is less sure.", "In the transmission's longer slab r²SCAN leaves a force of 0.16 eV/Å on a relaxed atom."]}}], "the_boundary": {"about": "In r²SCAN, for the clean boundary in the periodic bicrystal. A bond joins atoms within 3.24 Å. An atom is disturbed if its neighbours lie, as a root mean square, over a tenth of the shortest bond from their places in either grain.", "lattice_constants_A": [2.704, 2.704, 4.262], "energy_J_m2": 0.772, "excess_volume_A3_per_A2": 0.11, "repeat's_area_A2": 22.2, "the_boundary's_plane_is": "a mirror", "disturbed_atoms_per_nm2": 18.0, "net_bonds_missing_per_nm2": 4.5, "shortest_distances_A": {"bicrystal": {"Ru–Ru": 2.51}, "bulk": {"Ru–Ru": 2.64}}}, "structure_at_4.5_guests_per_nm2": {"guest's_place_among_the_atoms_between_counted_from_0": 13, "repeat_in_the_plane_A": [[2.7041, 0.0, 0.0], [-1.3521, 8.2173, 0.0]], "lower_crystal": {"fills_the_heights_below_A": 4.312, "vectors_A": [[-2.7041, 0.0, 0.0], [1.3521, -8.2173, 0.0], [-1.3521, 2.0022, 1.2147]], "atoms_A": [["Ru", 0.676, 3.332, 5.021], ["Ru", 2.028, 2.894, 7.248]]}, "atoms_between_A": [["Ru", 0.676, 7.09, 4.818], ["Ru", 0.676, 3.316, 5.035], ["Ru", 0.676, 0.878, 6.044], ["Ru", -0.676, 5.326, 6.24], ["Ru", 2.028, 2.895, 7.246], ["Ru", 0.676, 7.329, 7.431], ["Ru", 0.676, 4.883, 8.481], ["Ru", 0.676, 1.113, 8.664], ["Ru", -0.676, 6.893, 9.642], ["Ru", 2.028, 3.127, 9.893], ["Ru", 2.028, 0.641, 10.847], ["Ru", 0.676, 5.129, 11.163], ["Ru", 0.676, 2.688, 12.113], ["Si", -0.676, 7.036, 12.169], ["Ru", 2.028, 0.834, 13.427], ["Ru", -0.676, 4.603, 13.465], ["Ru", -0.676, 7.054, 14.603], ["Ru", 0.676, 2.622, 14.741], ["Ru", 0.676, 5.034, 15.732], ["Ru", 2.028, 0.574, 16.015], ["Ru", 2.028, 3.02, 16.985], ["Ru", -0.676, 6.794, 17.229], ["Ru", 0.676, 1.028, 18.217], ["Ru", 0.676, 4.788, 18.404], ["Ru", 0.676, 7.235, 19.434], ["Ru", 2.028, 2.799, 19.632], ["Ru", -0.676, 5.232, 20.641], ["Ru", 0.676, 0.792, 20.851], ["Ru", 0.676, 3.23, 21.854], ["Ru", 0.676, 7.0, 22.051]], "upper_crystal": {"fills_the_heights_above_A": 22.567, "vectors_A": [[2.7041, 0.0, 0.0], [-1.3521, 8.2173, 0.0], [1.3521, -2.0022, 1.2147]], "atoms_A": [["Ru", 2.028, 2.799, 19.631], ["Ru", 0.676, 3.237, 21.858]]}}, "run_times": ["r²SCAN relaxation between two leads, in our DFT code (54 atoms): 9 s on one H200.", "r²SCAN relaxation of a bicrystal and its third vector, in our DFT code, 4 runs (88 to 132 atoms): 27 to 252 s each on 32 vCPUs (AMD EPYC, AMD EPYC 9755).", "r²SCAN relaxation between two leads, in our DFT code, 3 runs (54 to 162 atoms): 11 to 36 s each on one H100.", "r²SCAN transmission in our DFT code, 3 runs (78 to 234 atoms): 100 to 223 s each on one H100.", "PBEsol transmission in our DFT code, 4 runs (78 to 234 atoms): 48 to 199 s each on one H100.", "LAK transmission in our DFT code, 3 runs (78 to 234 atoms): 94 to 321 s each on one H100.", "r²SCAN transmission in our DFT code (78 atoms): 558 s on 32 vCPUs (Intel Xeon).", "LAK transmission in our DFT code (78 atoms): 797 s on 32 vCPUs (AMD EPYC 9755).", "r²SCAN relaxation of a bicrystal and its third vector, in our DFT code, 2 runs (44 atoms): 54 to 222 s each on 16 vCPUs (Intel Xeon, Intel Xeon Platinum 8259CL)."]}